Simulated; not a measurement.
{"formula": "La4AgSiN", "space_group": "Cmcm", "property": "plasma frequency and Fermi velocity", "method": {"name": "r²SCAN", "program": "The DFT code and BoltzTraP2 26.3.1", "known_error": "In our tests on 28 metals, its plasma frequencies missed the measured ones by 13% in the median and were mostly too high, most of all in the magnets Fe and FeSn, at 1.7 and 2.6 times the measured."}, "notes": ["BoltzTraP2 interpolated the bands from 4399 irreducible k-points. The sums over the Fermi surface are at 300 K, without spin–orbit coupling. The plasma frequency is Drude's, unscreened. All electrons are taken to have one mean free path λ, which isn't calculated. Correlations that make electrons heavier are left out."], "caution": "Some of these results are doubtful; see the notes after them.", "structure": {"cell": {"a": 7.172, "b": 15.147, "c": 7.163}, "sites": [["La", "4c", 0, 0.0747, 0.25], ["La", "4c", 0, 0.4253, 0.25], ["La", "8d", 0.25, 0.25, 0], ["Ag", "4c", 0, 0.6162, 0.25], ["Si", "4c", 0, 0.8738, 0.25], ["N", "4c", 0, 0.2453, 0.25]], "relaxed_in": "r²SCAN", "starting_structure": "a calculated one from the Alexandria database"}, "values": {"plasma_frequency_eV": 0.64, "rms_fermi_velocity_1e5_m_per_s": 2.18, "resistivity_times_mean_free_path_1e-16_ohm_m2": 289, "lowest_plasma_frequency_eV": 0.57, "highest_plasma_frequency_eV": 0.76, "resistivity_times_mean_free_path_along_best_axis_1e-16_ohm_m2": 239, "resistivity_times_mean_free_path_along_worst_axis_1e-16_ohm_m2": 328}, "ground_state": {"method": "r²SCAN", "program": "dft", "energy_above_hull_meV_per_atom": 54, "magnetic_order": "none"}, "notes_on_the_results": {"notes": ["The plasma frequency is 0.76 eV along b, 0.59 along c and 0.57 along a, with a root mean square of 0.64. On their own k-mesh, these sums have 0.093 states per eV and atom at the Fermi level.", "The resistivity times λ is 239 × 10⁻¹⁶ Ω m² along b, 319 along a and 328 along c, with a harmonic mean of 289.", "In this method it has few carriers, whose number rests on a slight overlap of the bands, so these figures are only rough.", "The remaining notes are on the crystal's structure and ground state.", "The ground state's bands, in r²SCAN, touch or overlap only slightly, and that functional can close a real gap."]}, "run_times": {"this_property": ["r²SCAN single point with band energies, 14 runs (14 atoms, 128 k-points): from 16 s (bands at 42 k-points) to 5.1 min (bands at 1,466 k-points) on 16 vCPUs, summing to 15 min.", "BoltzTraP2, band interpolation and Boltzmann transport, 5 runs (14 atoms, 8 bands): from 2 s (42 irreducible k-points) to 20 s (1,687 irreducible k-points) on 4 vCPUs (Intel Xeon), summing to 33 s.", "BoltzTraP2, band interpolation and Boltzmann transport (14 atoms, 8 bands, 4,399 irreducible k-points): 62 s on 32 vCPUs (AMD EPYC).", "Together these used 4.7 vCPU-hours."]}}